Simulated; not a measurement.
{"formula": "LiCrHfSe4", "space_group": "P2/m", "property": "band gap", "method": {"name": "HSE06, without phonons or spin–orbit coupling, but for the values that name the coupling", "program": "dft", "known_error": "In our tests on 44 magnetic insulators of 3d metals, HSE06 missed the measured gap, mostly an edge of absorption, by 0.7 eV on average, and was usually too wide."}, "notes": ["Whether the gap is direct is judged in the zone of the magnetic cell, which is twice as large as the crystal's primitive cell and folds its bands.", "HSE06 can open a false gap in a magnetic chalcogenide, pnictide or intermetallic compound of V, Cr, Fe, Co or Ni that is really a metal, or make a real gap far too wide: in one of our tests three times the measured one.", "That is with the moments along c, and is only an estimate, since a magnet's band edges may be other states in the two methods.", "The remaining notes are on the crystal's structure and ground state.", "r²SCAN can choose the wrong magnetic order, or give one to a crystal that really has none."], "values": {"band_gap_eV": 1.41, "gap_type": "indirect", "least_direct_gap_eV": 1.49, "band_gap_with_spin_orbit_eV": 1.28}, "structure": {"cell": {"a": 6.419, "b": 3.734, "c": 6.477, "beta": 89.95}, "sites": [["Li", "1a", 0, 0, 0], ["Cr", "1c", 0, 0, 0.5], ["Hf", "1h", 0.5, 0.5, 0.5], ["Se", "2m", 0.3262, 0, 0.2649], ["Se", "2n", 0.1551, 0.5, 0.7277]], "relaxed_in": "r²SCAN", "starting_structure": "a calculated one, made by putting other elements into a structure from the Materials Project or the Crystallography Open Database and relaxing it with the learned potential PET-OMat"}, "ground_state": {"method": "r²SCAN", "program": "dft", "energy_above_hull_meV_per_atom": 5, "band_gap_eV": 1.04, "band_gap_with_spin_orbit_eV": 0.91, "magnetic_order": "antiferromagnetic"}, "notes_on_the_results": {"notes": ["The gap with spin–orbit coupling is HSE06's, less the 0.13 eV that the coupling takes from the gap in r²SCAN on this structure."]}, "run_times": {"this_property": ["HSE06 single point with band energies (14 atoms, 30 k-points, bands at 8 k-points, spin-polarised): 1.7 min on 16 vCPUs (Intel Xeon).", "PBEsol+U single point (14 atoms, 8 k-points, spin-polarised): 10 s on 4 vCPUs (Intel Xeon).", "HSE06 single point (14 atoms, 30 k-points, spin-polarised): 39 s on 16 vCPUs (AMD EPYC).", "Together these used 38 vCPU-minutes."]}}